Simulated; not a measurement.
{"formula": "LiNb3O8", "space_group": "P2_1/c", "property": "relaxed structure and ground state", "method": {"name": "BLYP", "program": "dft", "in_general": "The crystal is relaxed with density functional theory in a plane-wave PAW code, using BLYP, a GGA functional, with spin. DFT starts from a learned potential's guess (PET-MAD or PET-OMat) where that lies near the starting structure, and from the starting structure too where the guess goes far. A few collinear magnetic orders are tried wherever a moment survives, and the relaxation keeps the starting symmetry unless such an order lowers it. All this is at 0 K, for perfectly ordered crystals, without zero-point energy, spin–orbit coupling, a Hubbard U or long-range dispersion forces."}, "values": {"volume_Å3_per_atom": 12.31, "density_g_per_cm3": 4.65, "formation_energy_eV_per_atom": -2.791, "band_gap_eV": 3.11, "least_direct_gap_eV": 3.14, "magnetic_order": "none"}, "structure": {"cell": {"a": 7.697, "b": 5.11, "c": 15.665, "beta": 106.4}, "sites": [["Li", "4e", 0.2124, 0.2415, 0.0696], ["Nb", "4e", 0.0179, 0.7352, 0.1655], ["Nb", "4e", 0.2535, 0.7388, 0.4252], ["Nb", "4e", 0.496, 0.2295, 0.3326], ["O", "4e", -0.0055, 0.0532, 0.0986], ["O", "4e", 0.0799, 0.5884, 0.7813], ["O", "4e", 0.1445, 0.0572, 0.4482], ["O", "4e", 0.2329, 0.6009, 0.1539], ["O", "4e", 0.2881, 0.0846, 0.847], ["O", "4e", 0.3483, 0.6061, 0.538], ["O", "4e", 0.421, 0.0627, 0.2223], ["O", "4e", 0.4558, 0.5771, 0.8991]], "relaxed_in": "BLYP", "starting_structure": "a measured one from the Crystallography Open Database", "before_relaxation": {"space_group": "P2_1/c", "cell": {"a": 7.457, "b": 5.033, "c": 15.262, "beta": 107.34}, "sites": [["Li", "4e", 0.2403, 0.2327, 0.0799], ["Nb", "4e", 0.0167, 0.7424, 0.1646], ["Nb", "4e", 0.2508, 0.7451, 0.4249], ["Nb", "4e", 0.4917, 0.2304, 0.3315], ["O", "4e", 0.0005, 0.0598, 0.0989], ["O", "4e", 0.0852, 0.5886, 0.7843], ["O", "4e", 0.1472, 0.0613, 0.4515], ["O", "4e", 0.2354, 0.6, 0.1558], ["O", "4e", 0.2775, 0.0855, 0.8449], ["O", "4e", 0.3551, 0.6077, 0.5389], ["O", "4e", 0.4154, 0.0674, 0.2183], ["O", "4e", 0.4625, 0.5796, 0.8994]]}}, "measured": ["Measured at an unlisted temperature: a = 7.457 Å, b = 5.033 Å, c = 15.262 Å and β = 107.34° (Acta Chemica Scandinavica, 1971; COD 9015591). The relaxed volume is 8.1% larger. In the measured cell, the relaxed fractional coordinates put every atom within 0.23 Å of its measured place."], "notes_on_the_results": {"notes": ["Relaxed LiNb₃O₈: space group P2_1/c, 48 atoms in the primitive cell, 12.31 Å³ per atom, 4.65 g/cm³", "Neighbours: Li has 6 O (4 at 2.09 to 2.24 and 2 at 2.63 to 2.64 Å) [LiO₆ octahedron, uneven bonds, angles 69 to 114°; 2 more O at 3.06 to 3.13 Å]. Nb1 and Nb2 have 6 O (5 at 1.84 to 2.12 and 1 at 2.44 to 2.48 Å) [NbO₆ octahedron, uneven bonds, angles 73 to 106°]. Nb3 has 6 O at 1.87 to 2.21 Å [NbO₆ octahedron, uneven bonds, angles 76 to 106°]. O1 and O3 have 2 Nb at 1.91 to 2.07 Å and 1 Li at 2.09 Å. O2 and O5 have 3 Nb (2 at 1.93 to 2.12 and 1 at 2.44 to 2.48 Å, the nearest two 134 to 136° apart). O4 and O6 have 2 Nb (1 at 1.84 to 1.85 and 1 at 2.14 to 2.21 Å) and 1 Li at 2.19 to 2.24 Å. O7 and O8 have 2 Nb at 1.87 to 2.09 Å (135 to 139° apart) and 1 Li at 2.63 to 2.64 Å. The shortest Nb–Nb distance is 3.34 Å and Li–Nb 3.41 Å.", "Formation energy: −2.791 eV per atom, from bcc Li (space group Im-3m), bcc Nb (space group Im-3m) and O₂ molecules.", "Magnetism: no moments survive from a start with parallel spins.", "Band gap (BLYP): 3.11 eV, indirect, from the zone-boundary point k = (0.5, 0, 0) to a point near k = (0, 0.31, 0). The least direct gap is 3.14 eV, at Γ. Here k is in the reciprocal axes of the conventional cell."]}, "run_times": {"this_calculation": ["The learned potential PET-MAD, first guess at the structure, which DFT may not use (48 atoms): 13 s on 4 vCPUs (Intel Xeon).", "BLYP single point, 2 runs (48 atoms): 11 s (18 k-points, spin-polarised) and 19 s (72 k-points) on 16 vCPUs (AMD EPYC).", "BLYP relaxation (48 atoms, 18 k-points, 12 steps): 31 s on 16 vCPUs (Intel Xeon).", "BLYP single point with band energies, 3 runs (48 atoms, 18 k-points): from 9 s (bands at 24 k-points) to 49 s (bands at 39 k-points) on 16 vCPUs, summing to 1.8 min.", "Together these used 45 vCPU-minutes."]}}